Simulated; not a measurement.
{"formula": "Mn2GaSe4", "space_group": "Fd-3m", "property": "plasma frequency and Fermi velocity", "method": {"name": "r²SCAN", "program": "The DFT code and BoltzTraP2 26.3.1", "known_error": "In our tests on 28 metals, its plasma frequencies missed the measured ones by 13% in the median and were mostly too high, most of all in the magnets Fe and FeSn, at 1.7 and 2.6 times the measured."}, "notes": ["BoltzTraP2 interpolated the bands from 72 irreducible k-points. The sums over the Fermi surface are at 300 K, without spin–orbit coupling. The plasma frequency is Drude's, unscreened. All electrons are taken to have one mean free path λ, which isn't calculated. Correlations that make electrons heavier are left out.", "These are the figures of the magnetic order that is given, and can change much with that order.", "The remaining notes are on the crystal's structure and ground state.", "Without a U, r²SCAN can turn an insulating sulfide or selenide with moments into a metal, as r²SCAN did GaV₄S₈ in our tests, though most such metals had no gap in HSE06 either.", "r²SCAN can give a metal moments that are too large, or that the real one lacks, and can choose the wrong order."], "values": {"plasma_frequency_eV": 1.99, "rms_fermi_velocity_1e5_m_per_s": 3.28, "resistivity_times_mean_free_path_1e-16_ohm_m2": 43.4, "spin_polarisation_of_current_percent": 72}, "structure": {"origin_choice": 2, "cell": {"a": 10.759}, "sites": [["Mn", "16c", 0, 0, 0], ["Ga", "8b", 0.375, 0.375, 0.375], ["Se", "32e", 0.2439, 0.2439, 0.2439]], "relaxed_in": "r²SCAN", "starting_structure": "a calculated one from the Alexandria database"}, "ground_state": {"method": "r²SCAN", "program": "dft", "energy_above_hull_meV_per_atom": 35, "magnetic_order": "ferromagnetic"}, "notes_on_the_results": {"notes": ["The mean plasma frequency is 1.84 eV for the majority spin and 0.74 eV for the minority spin, which add in squares. In these sums the two spins have 0.30 and 0.01 states per eV and atom, with root-mean-square velocities of 3.11 and 5.88 × 10⁵ m/s. With one relaxation time, the current's spin polarisation is 72%, in favour of the majority spin."]}, "run_times": {"this_property": ["r²SCAN single point with band energies, 5 runs (14 atoms, 7×7×7 k-mesh, spin-polarised): from 12 s (bands at 16 k-points) to 71 s (bands at 320 k-points) on 16 vCPUs (AMD EPYC), summing to 3.2 min.", "BoltzTraP2, band interpolation and Boltzmann transport, 3 runs (14 atoms, 10 bands): from 3 s (16 irreducible k-points) to 4 s (72 irreducible k-points) on 4 vCPUs (AMD EPYC), summing to 10 s.", "Together these used 52 vCPU-minutes."]}}